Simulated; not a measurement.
{"formula": "CaHg4F12", "space_group": "I4/mmm", "property": "relaxed structure and formation energy", "method": {"name": "r²SCAN", "program": "dft", "known_error": "On oxides and halides in our tests, it missed measured formation enthalpies by 0.07 eV per atom and volumes by 1% on average. Its competing phases and elements may have used any of our builds. Put on one zero, their energies agreed within 0.13 meV per atom in nine of ten, but about one magnetic run in fifty ended in another state."}, "notes": ["A learned potential took the relaxation's first steps, and DFT finished it. No distortion of lower symmetry was looked for, except any that an order of spins or orbitals brings, so the crystal may be unstable against one.", "The values with spin–orbit coupling rest on a further run, with no atom moved. All the others leave it out.", "The hull is built from a list of measured and predicted phases of these elements, in the same method. Most of those were relaxed by a learned potential and then loosely by DFT, which in a few left the potential's cell as it was.", "The states at the Fermi level are averaged over about 0.1 eV.", "A label such as F1 counts that element's sites, in the structure's order.", "The formation energy is relative to fcc Ca, solid Hg and F₂ molecules.", "Our list of phases has no other structure of this formula, so none was compared."], "caution": "Some of these results are doubtful; see the notes after them.", "values": {"formation_energy_eV_per_atom": -1.854, "energy_above_hull_meV_per_atom": 63, "cohesive_energy_eV_per_atom": 2.71, "band_gap_eV": 0.0, "states_at_fermi_level_per_eV_per_atom": 0.31, "unenhanced_sommerfeld_coefficient_mJ_per_K2_per_mol_of_atoms": 0.73, "density_g_per_cm3": 5.81, "volume_Å3_per_atom": 17.99, "magnetic_order": "none", "formation_energy_with_spin_orbit_eV_per_atom": -1.855, "band_gap_with_spin_orbit_eV": 0.0, "states_at_fermi_level_with_spin_orbit_per_eV_per_atom": 0.31, "dimensions_of_bonding": 3, "is_polar": false, "nearest_neighbours_Å": {"Hg–F": 2.14, "Ca–F": 2.39}, "neighbours": {"Ca": "8 F at 2.39 Å [CaF₈ cube]", "Hg": "6 F (2 at 2.14 and 4 at 2.26 Å) [HgF₆ octahedron, angles 74 to 106°]", "F1": "2 Hg at 2.14 Å (149° apart)", "F2": "2 Hg at 2.26 Å and 1 Ca at 2.39 Å"}, "shortest_distances_of_other_pairs_Å": {"Ca–Hg": 3.68}, "lowest_mixture_of_other_formulas": [{"formula": "CaHg4F10", "space_group": "I4/m", "share_of_atoms": 0.662, "formation_energy_eV_per_atom": -2.14, "structure_is_by_analogy": true}, {"formula": "HgF4", "space_group": "P2_1/c", "share_of_atoms": 0.294, "formation_energy_eV_per_atom": -1.067, "structure_is_from": "our own calculations"}, {"formula": "CaF2", "space_group": "Fm-3m", "share_of_atoms": 0.044, "formation_energy_eV_per_atom": -4.245, "structure_is_from": "the Materials Project"}], "energy_above_that_mixture_meV_per_atom": 63}, "structure": {"cell": {"a": 8.616, "c": 8.239}, "sites": [["Ca", "2a", 0, 0, 0], ["Hg", "8f", 0.25, 0.25, 0.25], ["F", "8h", 0.2964, 0.2964, 0], ["F", "16n", 0, 0.2222, 0.1734]], "relaxed_in": "r²SCAN", "before_relaxation": {"source": "a calculated one from the Alexandria database", "space_group": "I4/mmm", "cell": {"a": 8.745, "c": 8.356}, "sites": [["Ca", "2a", 0, 0, 0], ["Hg", "8f", 0.25, 0.25, 0.25], ["F", "8h", 0.2994, 0.2994, 0], ["F", "16n", 0, 0.2223, 0.1723]]}}, "notes_on_the_results": {"notes": ["Through its 8 F, Ca shares edges with 8 Hg. Through its 6 F, Hg shares edges with 2 Ca, and corners with 6 Hg (Hg–F–Hg 145 to 149°).", "The relaxed crystal is itself among the listed phases, one from Alexandria.", "No lower state came from starting with parallel or opposed spins.", "Its Fermi level lies about 0.6 eV below a gap of about 1.8 eV, with 2 holes between them for every 17 atoms.", "By the formula's charges, there are holes on its Hg or its anions, which r²SCAN may spread too far. So the real crystal may have moments or a gap, as most other salts with such holes do in our calculations."]}, "run_times": {"relaxation_and_ground_state": ["The learned potential PET-MAD, first guess at the structure, which DFT may not use (17 atoms): 9 s on 4 vCPUs (AMD EPYC).", "r²SCAN single point, 6 runs (17 atoms): from 10 s (4×4×4 k-mesh, light settings) to 33 s (4×4×4 k-mesh, spin-polarised, light settings) on 4 vCPUs (Intel Xeon), summing to 2.2 min.", "r²SCAN single point, 5 runs: from 7 s (17 atoms, 4×4×4 k-mesh, spin-polarised, light settings) to 24 s (34 atoms, 32 k-points, spin-polarised, light settings) on 16 vCPUs (Intel Xeon), summing to 71 s.", "r²SCAN relaxation (17 atoms, 5×5×5 k-mesh, 6 steps): 12 s on 16 vCPUs (Intel Xeon).", "r²SCAN single point with band energies (17 atoms, 192 k-points, bands at 95 k-points): 18 s on 16 vCPUs (Intel Xeon).", "r²SCAN single point with density of states (17 atoms, 4×4×4 k-mesh, 8×8×8 k-mesh for the density of states): 9 s on 16 vCPUs (Intel Xeon).", "r²SCAN+SOC single point with density of states (17 atoms, 4×4×4 k-mesh, 8×8×8 k-mesh for the density of states): 42 s on 16 vCPUs (Intel Xeon).", "Together these used 50 vCPU-minutes."]}}